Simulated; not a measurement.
{"formula": "MgRu2O6", "space_group": "P321", "property": "surface energy and work function", "of": {"face": "(1 0 -1 1)", "terminations": ["O (out of RuO3), with Ru at 0.55 Å beneath it as cut", "RuO2 (out of RuO3), with 3 O at 0.19 Å beneath it as cut"]}, "method": {"name": "r²SCAN on a slab", "program": "dft", "known_error": "In our r²SCAN tests on four faces of Fe and Ni, work functions were 0.25 to 1.0 eV too low, and Fe's mean surface energy matched measurement; other magnets' are untested."}, "notes": ["The slab was started in the crystal's magnetic order, and no other was tried at the face.", "The surface stress is rough: in our test on one face of a metal, it went from 0.8 to 1.9 N/m with the mesh and the thickness.", "The moments are sizes, for each element's outermost atoms, however deep those lie. Each is within a sphere whose radius is about 0.4 of its atom's shortest bond, so a change in that bond at the face changes the value by that alone.", "The cut shares one plane's atoms unevenly between the two sides, and a face that ends in a whole plane can have very different values.", "The cut breaks 12.3 Ru–O (1.92 to 1.95 Å) and 1.4 Mg–O (2.01 Å) bonds per nm², for the two new faces together.", "The slab's two sides differ, so its energy and stress are their means, and any pair of numbers is in the order of the terminations.", "The slab is bare and stoichiometric. A learned potential (PET-OMat) chose its cut and starting positions, from which r²SCAN relaxed it, with its middle held. A reconstruction may have been missed, and no other thickness was tried.", "The remaining notes are on the crystal's structure and ground state.", "Without a U, r²SCAN can turn an insulating oxide or halide with moments into a metal.", "r²SCAN can give a metal moments that are too large, or that the real one lacks, and can choose the wrong order."], "caution": "Some of these results are doubtful; see the notes after them.", "values": {"mean_surface_energy_J_per_m2": 1.45, "work_function_eV": [5.97, 6.13], "mean_tensile_surface_stress_averaged_over_directions_N_per_m": -1.2, "outer_atoms_move_out_from_slab_middle_A": [{"O": 0.65}, {"Ru": -0.1, "O": {"least": -0.03, "greatest": 1.23}}], "moment_within_spheres_of_topmost_atoms_μB": [{"Ru": 0.23}, {"Ru": 0.45}], "their_moment_within_spheres_in_the_crystal_μB": [{"Ru": 1.18}, {"Ru": 1.18}]}, "structure": {"cell": {"a": 8.559, "c": 4.312}, "sites": [["Mg", "1a", 0, 0, 0], ["Mg", "2d", "1/3", "2/3", 0.4974], ["Ru", "3e", 0.3438, 0, 0], ["Ru", "3f", 0.6775, 0, 0.5], ["O", "6g", 0.1029, 0.5583, 0.2504], ["O", "6g", 0.1107, 0.2307, 0.2436], ["O", "6g", 0.2157, 0.4357, 0.7435]], "relaxed_in": "r²SCAN", "starting_structure": "a calculated one from the Alexandria database", "slab": {"atoms": 81, "thickness_A": 11.2, "surface_cell": {"a": 8.56, "b": 9.58, "gamma": 63.5}}}, "ground_state": {"method": "r²SCAN", "program": "dft", "energy_above_hull_meV_per_atom": 52, "magnetic_order": "ferrimagnetic"}, "notes_on_the_results": {"notes": ["Relaxing moves O atoms by up to 1.8 Å, so the values are of a face that has rearranged, and may no longer end as it was cut.", "Another cut of this face gives 1.36 J/m², as the mean of its two sides.", "The remaining notes are on the crystal's structure and ground state.", "The crystal lies 52 meV per atom above another structure of this formula, one from OQMD in space group P4_2/mnm.", "Its opposed Ru moments are equal, as in an antiferromagnet, and it counts as ferrimagnetic only because no symmetry relates their sites.", "The ground state leaves out spin–orbit coupling, which is strong on Ru, and can change or remove the moments, and with them the order and any gap."]}, "run_times": {"this_property": ["The learned potential PET-OMat, first guess at the structure, which DFT may not use (27 atoms): 14 s on 4 vCPUs (AMD EPYC).", "The learned potential PET-OMat, screening and relaxations of candidate slabs, 4 runs: from 83 s (at most 96 atoms, 1 face) to 5.7 min (at most 161 atoms, 7 faces) on 16 vCPUs, summing to 13 min.", "r²SCAN relaxation in a fixed cell, 4 runs (spin-polarised, cell with vacuum): from 4.0 min (81 atoms, 25 k-points, 7 steps) to 15 min (81 atoms, 20 k-points, 10 steps) on 16 vCPUs (Intel Xeon), summing to 37 min.", "r²SCAN single point, 7 runs (spin-polarised): from 2.1 min (27 atoms, 784 k-points) to 14 min (81 atoms, 42 k-points, cell with vacuum) on 16 vCPUs (Intel Xeon), summing to 48 min.", "Together these used 26 vCPU-hours.", "These runs were for 4 cuts of its faces together."]}}